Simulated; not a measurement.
{"material": "amorphous Al₂Ba₂O₅ on GaN", "family": "amorphous insulators on GaN and silicon carbide", "design": {"channel": "GaN", "host": "Al", "guest": "Ba", "share": 0.5, "nitrogen": 0}, "what": "one periodic stack of amorphous Al₂Ba₂O₅ and GaN(0001), with two interfaces", "formula": "Al24Ba24Ga120H18N120O69", "method": "Quenched from the melt with the learned potential PET-MAD, and partly relaxed in r²SCAN with the channel's inner planes held. The barriers use this stack's line-up, HSE06 edges for the channel, and dielectric-dependent PBE0 edges for the vibrating glass. The channel is two mirrored halves, whose backs are capped with hydrogen and face each other across a gap.", "check_against_measurements": {"summary": "Barriers for holes were compared with 18 photoemission values from three groups, mostly of simple oxides on GaN. A change of insulator within one group's values was 0.63 eV off, against 1.03 eV for predicting no change, but among the metal oxides alone it was hardly better than predicting no change. Barriers for electrons failed the same check (1.6 eV off, no better than no change), and oxynitrides, the interface's own dipole and the other properties are unchecked.", "properties": {"barrier for holes": {"bar": "missed, with an error in a change of 0.63 eV, where 0.5 was allowed and predicting no change gives 1.03", "least_change_taken_as_resolved": "0.65 eV"}}, "failed": {"barrier for electrons": "an error in a change of 1.63 eV, against a bar of 0.50 and 1.60 for predicting no change"}}, "known_limit": "Against 12 measured cases on GaN and SiC, ten of this method's conduction edges were within about 0.8 eV, as often high as low. MgO's was about 3 eV too low, and that of an oxide of Al and Ti 1.5 eV too high. So a change in the barrier for electrons between insulators was no better than predicting none.", "caveats": ["By our own rule, a cell is partly crystallised if its cations' strongest Bragg peak is over half a perfect crystal's. Glassy ones have 0.15 to 0.4 of it, and some lie between.", "The hybrid's gaps of these glasses can miss those of real films by about 2 eV either way. Silica's is 9.9 eV against a measured 8.9 (Afanas'ev and Stesmans, 2000), and MgO's barriers on GaN are 2.3 eV for holes and 0.1 for electrons, against a measured 1.2 and 2.8 (Supardan and colleagues, 2019)."], "against_photoemission": "This very pair wasn't compared. In the check's Al₂O₃ on GaN, the insulator's conduction edge over the channel's valence edge is 0.13 eV above the median of 3 series of measurements (whose values span 0.8 eV), and the barrier for holes is within 0.1 eV of the median of 2 series of measurements (whose values span 0.8 eV). In the check's Al₀.₆₄Ti₀.₃₆O₁.₆₈ on GaN, the insulator's conduction edge over the channel's valence edge is 1.55 eV above one group's measured value, and the barrier for holes is 0.66 eV above one group's measured value. This design may miss by another amount.", "quench_ps": 13.8, "partly_crystallised": false, "strongest_bragg_peak_of_the_cations": 0.145, "barriers_ev": {"electrons": 1.769, "holes": 0.633}, "r2scan_gap_at_one_k_point_ev": 1.705, "largest_force_left_ev_angstrom": 0.053, "structure_from_learned_potential": {"lattice_angstrom": [[9.567, 5.524, 0.0], [-9.567, 5.524, 0.0], [0.0, 0.0, 51.592]], "sites_fractional": [["Ga", 0.9963, 0.4989, 0.5435], ["Ga", 0.1643, 0.8317, 0.5437], ["Ga", 0.0026, 0.0005, 0.5448], ["Ga", 0.1661, 0.3359, 0.5434], ["Ga", 0.3315, 0.6658, 0.5443], ["Ga", 0.3328, 0.1678, 0.5339], ["Ga", 0.4979, 0.5026, 0.5456], ["Ga", 0.6683, 0.8357, 0.5453], ["Ga", 0.5006, 0.0, 0.5431], ["Ga", 0.6616, 0.3304, 0.5455], ["Ga", 0.8349, 0.6671, 0.5448], ["Ga", 0.8332, 0.1684, 0.545], ["N", 0.1662, 0.6681, 0.5314], ["N", 0.3325, 0.9984, 0.5313], ["N", 0.165, 0.1684, 0.5308], ["N", 0.3328, 0.5027, 0.5313], ["N", 0.4986, 0.8314, 0.5317], ["N", 0.499, 0.3368, 0.5305], ["N", 0.6675, 0.6685, 0.5326], ["N", 0.8366, 0.0017, 0.5323], ["N", 0.6651, 0.1656, 0.5315], ["N", 0.8286, 0.4979, 0.532], ["N", 0.0017, 0.8345, 0.5312], ["N", 0.9971, 0.3316, 0.5311], ["Ga", 0.1667, 0.6662, 0.4936], ["Ga", 0.3333, 0.9968, 0.4923], ["Ga", 0.163, 0.1668, 0.4924], ["Ga", 0.3338, 0.5007, 0.4937], ["Ga", 0.5001, 0.8321, 0.4938], ["Ga", 0.5037, 0.3375, 0.4926], ["Ga", 0.6671, 0.6674, 0.4944], ["Ga", 0.8333, 0.0002, 0.4942], ["Ga", 0.6673, 0.1672, 0.4938], ["Ga", 0.8329, 0.5, 0.4941], ["Ga", 0.9997, 0.8332, 0.4936], ["Ga", 0.9988, 0.3328, 0.4936], ["N", 0.0, 0.5, 0.4811], ["N", 0.1667, 0.8333, 0.4811], ["N", 0.0, 0.0, 0.4811], ["N", 0.1667, 0.3333, 0.4811], ["N", 0.3333, 0.6667, 0.4811], ["N", 0.3333, 0.1667, 0.4811], ["N", 0.5, 0.5, 0.4811], ["N", 0.6667, 0.8333, 0.4811], ["N", 0.5, 0.0, 0.4811], ["N", 0.6667, 0.3333, 0.4811], ["N", 0.8333, 0.6667, 0.4811], ["N", 0.8333, 0.1667, 0.4811], ["Ga", 0.0, 0.5, 0.4432], ["Ga", 0.1667, 0.8333, 0.4432], ["Ga", 0.0, 0.0, 0.4432], ["Ga", 0.1667, 0.3333, 0.4432], ["Ga", 0.3333, 0.6667, 0.4432], ["Ga", 0.3333, 0.1667, 0.4432], ["Ga", 0.5, 0.5, 0.4432], ["Ga", 0.6667, 0.8333, 0.4432], ["Ga", 0.5, 0.0, 0.4432], ["Ga", 0.6667, 0.3333, 0.4432], ["Ga", 0.8333, 0.6667, 0.4432], ["Ga", 0.8333, 0.1667, 0.4432], ["N", 0.1667, 0.6667, 0.4307], ["N", 0.3333, 1.0, 0.4307], ["N", 0.1667, 0.1667, 0.4307], ["N", 0.3333, 0.5, 0.4307], ["N", 0.5, 0.8333, 0.4307], ["N", 0.5, 0.3333, 0.4307], ["N", 0.6667, 0.6667, 0.4307], ["N", 0.8333, 1.0, 0.4307], ["N", 0.6667, 0.1667, 0.4307], ["N", 0.8333, 0.5, 0.4307], ["N", 0.0, 0.8333, 0.4307], ["N", 1.0, 0.3333, 0.4307], ["Ga", 0.1667, 0.6667, 0.3928], ["Ga", 0.3333, 1.0, 0.3928], ["Ga", 0.1667, 0.1667, 0.3928], ["Ga", 0.3333, 0.5, 0.3928], ["Ga", 0.5, 0.8333, 0.3928], ["Ga", 0.5, 0.3333, 0.3928], ["Ga", 0.6667, 0.6667, 0.3928], ["Ga", 0.8333, 1.0, 0.3928], ["Ga", 0.6667, 0.1667, 0.3928], ["Ga", 0.8333, 0.5, 0.3928], ["Ga", 0.0, 0.8333, 0.3928], ["Ga", 1.0, 0.3333, 0.3928], ["N", 0.0, 0.5, 0.3804], ["N", 0.1667, 0.8333, 0.3804], ["N", 0.0, 0.0, 0.3804], ["N", 0.1667, 0.3333, 0.3804], ["N", 0.3333, 0.6667, 0.3804], ["N", 0.3333, 0.1667, 0.3804], ["N", 0.5, 0.5, 0.3804], ["N", 0.6667, 0.8333, 0.3804], ["N", 0.5, 0.0, 0.3804], ["N", 0.6667, 0.3333, 0.3804], ["N", 0.8333, 0.6667, 0.3804], ["N", 0.8333, 0.1667, 0.3804], ["Ga", 0.0, 0.5, 0.3425], ["Ga", 0.1667, 0.8333, 0.3425], ["Ga", 0.0, 0.0, 0.3425], ["Ga", 0.1667, 0.3333, 0.3425], ["Ga", 0.3333, 0.6667, 0.3425], ["Ga", 0.3333, 0.1667, 0.3425], ["Ga", 0.5, 0.5, 0.3425], ["Ga", 0.6667, 0.8333, 0.3425], ["Ga", 0.5, 0.0, 0.3425], ["Ga", 0.6667, 0.3333, 0.3425], ["Ga", 0.8333, 0.6667, 0.3425], ["Ga", 0.8333, 0.1667, 0.3425], ["N", 0.1667, 0.6667, 0.3301], ["N", 0.3333, 1.0, 0.3301], ["N", 0.1667, 0.1667, 0.3301], ["N", 0.3333, 0.5, 0.3301], ["N", 0.5, 0.8333, 0.3301], ["N", 0.5, 0.3333, 0.3301], ["N", 0.6667, 0.6667, 0.3301], ["N", 0.8333, 1.0, 0.3301], ["N", 0.6667, 0.1667, 0.3301], ["N", 0.8333, 0.5, 0.3301], ["N", 0.0, 0.8333, 0.3301], ["N", 1.0, 0.3333, 0.3301], ["H", 0.3333, 1.0, 0.3103], ["H", 0.1667, 0.1667, 0.3103], ["H", 0.3333, 0.5, 0.3103], ["H", 0.5, 0.8333, 0.3103], ["H", 0.6667, 0.6667, 0.3103], ["H", 0.6667, 0.1667, 0.3103], ["H", 0.8333, 0.5, 0.3103], ["H", 0.0, 0.8333, 0.3103], ["H", 1.0, 0.3333, 0.3103], ["Ga", 0.0035, 0.5045, 0.9963], ["Ga", 0.1684, 0.8381, 0.9982], ["Ga", 0.9986, 0.9983, 0.0041], ["Ga", 0.1642, 0.3308, 0.9992], ["Ga", 0.347, 0.6695, 0.996], ["Ga", 0.3385, 0.1687, 0.0018], ["Ga", 0.5021, 0.503, 0.0007], ["Ga", 0.6708, 0.8394, 0.0017], ["Ga", 0.4979, 0.9993, 0.9989], ["Ga", 0.668, 0.3342, 0.0012], ["Ga", 0.8316, 0.6655, 0.0019], ["Ga", 0.8322, 0.1725, 0.0025], ["N", 0.1759, 0.6716, 0.0093], ["N", 0.3337, 0.0007, 0.0125], ["N", 0.1681, 0.1659, 0.0128], ["N", 0.3318, 0.4981, 0.0114], ["N", 0.502, 0.8357, 0.012], ["N", 0.503, 0.3373, 0.013], ["N", 0.6656, 0.6698, 0.0133], ["N", 0.8354, 0.0053, 0.0137], ["N", 0.6635, 0.1671, 0.0134], ["N", 0.8357, 0.4994, 0.0123], ["N", 0.0009, 0.8329, 0.0137], ["N", 0.0022, 0.3377, 0.012], ["Ga", 0.1685, 0.6673, 0.0484], ["Ga", 0.3331, 0.9992, 0.0501], ["Ga", 0.1675, 0.1676, 0.0507], ["Ga", 0.3329, 0.5004, 0.0496], ["Ga", 0.499, 0.8331, 0.0499], ["Ga", 0.5009, 0.3343, 0.0507], ["Ga", 0.6665, 0.6669, 0.0508], ["Ga", 0.833, 0.0005, 0.0514], ["Ga", 0.6654, 0.1662, 0.0507], ["Ga", 0.8346, 0.4995, 0.0501], ["Ga", 0.001, 0.8328, 0.051], ["Ga", 0.001, 0.3352, 0.0499], ["N", 0.0, 0.5, 0.0627], ["N", 0.1667, 0.8333, 0.0627], ["N", 0.0, 0.0, 0.0627], ["N", 0.1667, 0.3333, 0.0627], ["N", 0.3333, 0.6667, 0.0627], ["N", 0.3333, 0.1667, 0.0627], ["N", 0.5, 0.5, 0.0627], ["N", 0.6667, 0.8333, 0.0627], ["N", 0.5, 0.0, 0.0627], ["N", 0.6667, 0.3333, 0.0627], ["N", 0.8333, 0.6667, 0.0627], ["N", 0.8333, 0.1667, 0.0627], ["Ga", 0.0, 0.5, 0.1007], ["Ga", 0.1667, 0.8333, 0.1007], ["Ga", 0.0, 0.0, 0.1007], ["Ga", 0.1667, 0.3333, 0.1007], ["Ga", 0.3333, 0.6667, 0.1007], ["Ga", 0.3333, 0.1667, 0.1007], ["Ga", 0.5, 0.5, 0.1007], ["Ga", 0.6667, 0.8333, 0.1007], ["Ga", 0.5, 0.0, 0.1007], ["Ga", 0.6667, 0.3333, 0.1007], ["Ga", 0.8333, 0.6667, 0.1007], ["Ga", 0.8333, 0.1667, 0.1007], ["N", 0.1667, 0.6667, 0.1131], ["N", 0.3333, 1.0, 0.1131], ["N", 0.1667, 0.1667, 0.1131], ["N", 0.3333, 0.5, 0.1131], ["N", 0.5, 0.8333, 0.1131], ["N", 0.5, 0.3333, 0.1131], ["N", 0.6667, 0.6667, 0.1131], ["N", 0.8333, 1.0, 0.1131], ["N", 0.6667, 0.1667, 0.1131], ["N", 0.8333, 0.5, 0.1131], ["N", 0.0, 0.8333, 0.1131], ["N", 1.0, 0.3333, 0.1131], ["Ga", 0.1667, 0.6667, 0.151], ["Ga", 0.3333, 1.0, 0.151], ["Ga", 0.1667, 0.1667, 0.151], ["Ga", 0.3333, 0.5, 0.151], ["Ga", 0.5, 0.8333, 0.151], ["Ga", 0.5, 0.3333, 0.151], ["Ga", 0.6667, 0.6667, 0.151], ["Ga", 0.8333, 1.0, 0.151], ["Ga", 0.6667, 0.1667, 0.151], ["Ga", 0.8333, 0.5, 0.151], ["Ga", 0.0, 0.8333, 0.151], ["Ga", 1.0, 0.3333, 0.151], ["N", 0.0, 0.5, 0.1634], ["N", 0.1667, 0.8333, 0.1634], ["N", 0.0, 0.0, 0.1634], ["N", 0.1667, 0.3333, 0.1634], ["N", 0.3333, 0.6667, 0.1634], ["N", 0.3333, 0.1667, 0.1634], ["N", 0.5, 0.5, 0.1634], ["N", 0.6667, 0.8333, 0.1634], ["N", 0.5, 0.0, 0.1634], ["N", 0.6667, 0.3333, 0.1634], ["N", 0.8333, 0.6667, 0.1634], ["N", 0.8333, 0.1667, 0.1634], ["Ga", 0.0, 0.5, 0.2014], ["Ga", 0.1667, 0.8333, 0.2014], ["Ga", 0.0, 0.0, 0.2014], ["Ga", 0.1667, 0.3333, 0.2014], ["Ga", 0.3333, 0.6667, 0.2014], ["Ga", 0.3333, 0.1667, 0.2014], ["Ga", 0.5, 0.5, 0.2014], ["Ga", 0.6667, 0.8333, 0.2014], ["Ga", 0.5, 0.0, 0.2014], ["Ga", 0.6667, 0.3333, 0.2014], ["Ga", 0.8333, 0.6667, 0.2014], ["Ga", 0.8333, 0.1667, 0.2014], ["N", 0.1667, 0.6667, 0.2138], ["N", 0.3333, 1.0, 0.2138], ["N", 0.1667, 0.1667, 0.2138], ["N", 0.3333, 0.5, 0.2138], ["N", 0.5, 0.8333, 0.2138], ["N", 0.5, 0.3333, 0.2138], ["N", 0.6667, 0.6667, 0.2138], ["N", 0.8333, 1.0, 0.2138], ["N", 0.6667, 0.1667, 0.2138], ["N", 0.8333, 0.5, 0.2138], ["N", 0.0, 0.8333, 0.2138], ["N", 1.0, 0.3333, 0.2138], ["H", 0.3333, 1.0, 0.2335], ["H", 0.1667, 0.1667, 0.2335], ["H", 0.3333, 0.5, 0.2335], ["H", 0.5, 0.8333, 0.2335], ["H", 0.6667, 0.6667, 0.2335], ["H", 0.6667, 0.1667, 0.2335], ["H", 0.8333, 0.5, 0.2335], ["H", 0.0, 0.8333, 0.2335], ["H", 1.0, 0.3333, 0.2335], ["O", 0.686, 0.5137, 0.8322], ["Ba", 0.8099, 0.3806, 0.6118], ["Ba", 0.4752, 0.943, 0.7708], ["Ba", 0.8063, 0.9537, 0.7457], ["Al", 0.6559, 0.0032, 0.5919], ["O", 0.4846, 0.9672, 0.5795], ["O", 0.9265, 0.9409, 0.8858], ["O", 0.409, 0.6629, 0.9622], ["Ba", 0.951, 0.3472, 0.6959], ["O", 0.0953, 0.5744, 0.7222], ["O", 0.1157, 0.4398, 0.6235], ["Al", 0.4385, 0.9276, 0.702], ["Ba", 0.1666, 0.0626, 0.7993], ["O", 0.1762, 0.6498, 0.8908], ["Ba", 0.1626, 0.2473, 0.7409], ["Al", 0.9224, 0.2505, 0.7748], ["Al", 0.5014, 0.0138, 0.6386], ["O", 0.0423, 0.4261, 0.7859], ["O", 0.4554, 0.1396, 0.633], ["Ba", 0.2244, 0.7555, 0.8371], ["O", 0.1144, 0.2578, 0.8896], ["O", 0.9523, 0.5833, 0.8554], ["O", 0.6366, 0.3062, 0.9645], ["O", 0.8406, 0.6836, 0.9673], ["O", 0.252, 0.8965, 0.7964], ["Al", 0.2327, 0.5304, 0.7867], ["O", 0.9897, 0.8452, 0.626], ["O", 0.497, 0.0108, 0.9639], ["O", 0.2852, 0.6817, 0.7665], ["O", 0.5583, 0.895, 0.7191], ["O", 0.2429, 0.2226, 0.6471], ["Ba", 0.0137, 0.1644, 0.6162], ["O", 0.9144, 0.2298, 0.7405], ["Al", 0.1198, 0.6862, 0.6966], ["O", 0.7572, 0.6421, 0.8803], ["O", 0.8701, 0.6956, 0.5797], ["O", 0.6867, 0.4706, 0.6423], ["O", 0.1527, 0.0885, 0.924], ["Ba", 0.2339, 0.9039, 0.909], ["Ba", 0.4927, 0.3079, 0.6685], ["Al", 0.17, 0.1518, 0.9547], ["O", 0.0448, 0.1139, 0.8426], ["Ba", 0.3873, 0.2504, 0.5971], ["Al", 0.8298, 0.6422, 0.8496], ["Al", 0.8334, 0.0199, 0.9533], ["O", 0.0553, 0.407, 0.8513], ["O", 0.8866, 0.0941, 0.9221], ["O", 0.5244, 0.363, 0.919], ["Ba", 0.31, 0.598, 0.6529], ["O", 0.1484, 0.2914, 0.9641], ["O", 0.9468, 0.7868, 0.922], ["Ba", 0.7923, 0.9942, 0.8194], ["Ba", 0.2024, 0.9538, 0.6537], ["O", 0.1666, 0.3451, 0.5786], ["O", 0.3593, 0.9952, 0.7227], ["Al", 0.3245, 0.8275, 0.5936], ["O", 0.6567, 0.0287, 0.6257], ["O", 0.9145, 0.816, 0.8364], ["O", 0.7597, 0.1796, 0.7914], ["Ba", 0.1714, 0.4892, 0.9317], ["Al", 0.0236, 0.2417, 0.8607], ["Ba", 0.5358, 0.5947, 0.8006], ["Al", 0.0336, 0.5096, 0.8755], ["Ba", 0.4958, 0.458, 0.8805], ["O", 0.7926, 0.1416, 0.967], ["O", 0.0137, 0.5877, 0.6711], ["O", 0.0824, 0.8219, 0.7035], ["O", 0.1799, 0.8447, 0.5815], ["O", 0.1194, 0.9927, 0.7487], ["O", 0.6545, 0.8361, 0.7819], ["Ba", 0.8473, 0.681, 0.665], ["Al", 0.1519, 0.4865, 0.5914], ["O", 0.6482, 0.7157, 0.9197], ["O", 0.2094, 0.1186, 0.6977], ["O", 0.0103, 0.4956, 0.5783], ["O", 0.1827, 0.9581, 0.8635], ["O", 0.3258, 0.6047, 0.8157], ["Ba", 0.8181, 0.3588, 0.8262], ["Al", 0.028, 0.956, 0.857], ["O", 0.1481, 0.8767, 0.9643], ["O", 0.3013, 0.7666, 0.6895], ["O", 0.6985, 0.8526, 0.9652], ["O", 0.4867, 0.4923, 0.5802], ["Al", 0.1557, 0.2155, 0.6766], ["O", 0.2126, 0.3791, 0.6925], ["Ba", 0.3524, 0.6135, 0.7256], ["O", 0.9339, 0.3879, 0.9006], ["Al", 0.9803, 0.8308, 0.9544], ["O", 0.2995, 0.6623, 0.5818], ["O", 0.3554, 0.8523, 0.6269], ["O", 0.8374, 0.1558, 0.8687], ["Al", 0.0287, 0.0958, 0.9046], ["O", 0.6823, 0.172, 0.9193], ["Al", 0.6457, 0.1519, 0.9519], ["Ba", 0.7082, 0.9388, 0.6726], ["Ba", 0.0813, 0.7084, 0.7614], ["O", 0.9853, 0.0011, 0.9653], ["O", 0.9756, 0.1238, 0.7824], ["Al", 0.8102, 0.7767, 0.9025], ["O", 0.6228, 0.3062, 0.5793], ["O", 0.3154, 0.4464, 0.7704], ["O", 0.5192, 0.0215, 0.6731], ["O", 0.5924, 0.6978, 0.659], ["Al", 0.5015, 0.3432, 0.9517], ["Al", 0.8273, 0.2013, 0.9013], ["Al", 0.1937, 0.9847, 0.7191], ["O", 0.8063, 0.153, 0.5805], ["Al", 0.0173, 0.8425, 0.5927], ["O", 0.6655, 0.8586, 0.5808], ["Al", 0.5733, 0.6846, 0.9508], ["Ba", 0.6578, 0.662, 0.61], ["O", 0.3427, 0.2056, 0.9658], ["Ba", 0.8197, 0.5012, 0.9287], ["O", 0.9735, 0.1326, 0.6719], ["O", 0.5367, 0.511, 0.9645], ["O", 0.0009, 0.4999, 0.9616], ["O", 0.0452, 0.0034, 0.5795]]}, "structure_after_r2scan": {"lattice_angstrom": [[9.567, 5.524, 0.0], [-9.567, 5.524, 0.0], [0.0, 0.0, 51.592]], "sites_fractional": [["Ga", 0.9965, 0.4975, 0.5437], ["Ga", 0.164, 0.83, 0.5439], ["Ga", 0.0022, 0.9984, 0.545], ["Ga", 0.1659, 0.3342, 0.5434], ["Ga", 0.3313, 0.6639, 0.5441], ["Ga", 0.3331, 0.1669, 0.5348], ["Ga", 0.4982, 0.5021, 0.5455], ["Ga", 0.6683, 0.8342, 0.5451], ["Ga", 0.5008, 0.9983, 0.5433], ["Ga", 0.6626, 0.3297, 0.5457], ["Ga", 0.8348, 0.6655, 0.5446], ["Ga", 0.833, 0.1669, 0.5452], ["N", 0.1662, 0.6669, 0.5313], ["N", 0.3327, 0.9974, 0.5316], ["N", 0.1649, 0.1665, 0.5309], ["N", 0.3326, 0.5011, 0.5311], ["N", 0.4984, 0.8301, 0.5316], ["N", 0.4994, 0.3358, 0.5307], ["N", 0.668, 0.6677, 0.5324], ["N", 0.8368, 0.0006, 0.5323], ["N", 0.6649, 0.1642, 0.5315], ["N", 0.8294, 0.4969, 0.5318], ["N", 0.0022, 0.8334, 0.5311], ["N", 0.9971, 0.3302, 0.5311], ["Ga", 0.1665, 0.6661, 0.4937], ["Ga", 0.3333, 0.9968, 0.4927], ["Ga", 0.1633, 0.1667, 0.4927], ["Ga", 0.3337, 0.5006, 0.4938], ["Ga", 0.5, 0.8319, 0.4938], ["Ga", 0.5034, 0.3372, 0.4929], ["Ga", 0.6672, 0.6674, 0.4944], ["Ga", 0.8335, 0.0003, 0.4944], ["Ga", 0.6673, 0.167, 0.494], ["Ga", 0.8329, 0.4998, 0.4941], ["Ga", 0.9998, 0.8331, 0.4937], ["Ga", 0.9987, 0.3325, 0.4937], ["N", 0.0, 0.5, 0.4811], ["N", 0.1667, 0.8333, 0.4811], ["N", 0.0, 0.0, 0.4811], ["N", 0.1667, 0.3333, 0.4811], ["N", 0.3333, 0.6667, 0.4811], ["N", 0.3333, 0.1667, 0.4811], ["N", 0.5, 0.5, 0.4811], ["N", 0.6667, 0.8333, 0.4811], ["N", 0.5, 0.0, 0.4811], ["N", 0.6667, 0.3333, 0.4811], ["N", 0.8333, 0.6667, 0.4811], ["N", 0.8333, 0.1667, 0.4811], ["Ga", 0.0, 0.5, 0.4432], ["Ga", 0.1667, 0.8333, 0.4432], ["Ga", 0.0, 0.0, 0.4432], ["Ga", 0.1667, 0.3333, 0.4432], ["Ga", 0.3333, 0.6667, 0.4432], ["Ga", 0.3333, 0.1667, 0.4432], ["Ga", 0.5, 0.5, 0.4432], ["Ga", 0.6667, 0.8333, 0.4432], ["Ga", 0.5, 0.0, 0.4432], ["Ga", 0.6667, 0.3333, 0.4432], ["Ga", 0.8333, 0.6667, 0.4432], ["Ga", 0.8333, 0.1667, 0.4432], ["N", 0.1667, 0.6667, 0.4307], ["N", 0.3333, 1.0, 0.4307], ["N", 0.1667, 0.1667, 0.4307], ["N", 0.3333, 0.5, 0.4307], ["N", 0.5, 0.8333, 0.4307], ["N", 0.5, 0.3333, 0.4307], ["N", 0.6667, 0.6667, 0.4307], ["N", 0.8333, 1.0, 0.4307], ["N", 0.6667, 0.1667, 0.4307], ["N", 0.8333, 0.5, 0.4307], ["N", 0.0, 0.8333, 0.4307], ["N", 1.0, 0.3333, 0.4307], ["Ga", 0.1667, 0.6667, 0.3928], ["Ga", 0.3333, 1.0, 0.3928], ["Ga", 0.1667, 0.1667, 0.3928], ["Ga", 0.3333, 0.5, 0.3928], ["Ga", 0.5, 0.8333, 0.3928], ["Ga", 0.5, 0.3333, 0.3928], ["Ga", 0.6667, 0.6667, 0.3928], ["Ga", 0.8333, 1.0, 0.3928], ["Ga", 0.6667, 0.1667, 0.3928], ["Ga", 0.8333, 0.5, 0.3928], ["Ga", 0.0, 0.8333, 0.3928], ["Ga", 1.0, 0.3333, 0.3928], ["N", 0.0, 0.5, 0.3804], ["N", 0.1667, 0.8333, 0.3804], ["N", 0.0, 0.0, 0.3804], ["N", 0.1667, 0.3333, 0.3804], ["N", 0.3333, 0.6667, 0.3804], ["N", 0.3333, 0.1667, 0.3804], ["N", 0.5, 0.5, 0.3804], ["N", 0.6667, 0.8333, 0.3804], ["N", 0.5, 0.0, 0.3804], ["N", 0.6667, 0.3333, 0.3804], ["N", 0.8333, 0.6667, 0.3804], ["N", 0.8333, 0.1667, 0.3804], ["Ga", 0.0, 0.5, 0.3425], ["Ga", 0.1667, 0.8333, 0.3425], ["Ga", 0.0, 0.0, 0.3425], ["Ga", 0.1667, 0.3333, 0.3425], ["Ga", 0.3333, 0.6667, 0.3425], ["Ga", 0.3333, 0.1667, 0.3425], ["Ga", 0.5, 0.5, 0.3425], ["Ga", 0.6667, 0.8333, 0.3425], ["Ga", 0.5, 0.0, 0.3425], ["Ga", 0.6667, 0.3333, 0.3425], ["Ga", 0.8333, 0.6667, 0.3425], ["Ga", 0.8333, 0.1667, 0.3425], ["N", 0.1667, 0.6667, 0.3301], ["N", 0.3333, 1.0, 0.3301], ["N", 0.1667, 0.1667, 0.3301], ["N", 0.3333, 0.5, 0.3301], ["N", 0.5, 0.8333, 0.3301], ["N", 0.5, 0.3333, 0.3301], ["N", 0.6667, 0.6667, 0.3301], ["N", 0.8333, 1.0, 0.3301], ["N", 0.6667, 0.1667, 0.3301], ["N", 0.8333, 0.5, 0.3301], ["N", 0.0, 0.8333, 0.3301], ["N", 1.0, 0.3333, 0.3301], ["H", 0.3333, 1.0, 0.3103], ["H", 0.1667, 0.1667, 0.3103], ["H", 0.3333, 0.5, 0.3103], ["H", 0.5, 0.8333, 0.3103], ["H", 0.6667, 0.6667, 0.3103], ["H", 0.6667, 0.1667, 0.3103], ["H", 0.8333, 0.5, 0.3103], ["H", 0.0, 0.8333, 0.3103], ["H", 1.0, 0.3333, 0.3103], ["Ga", 0.0033, 0.5037, 0.9961], ["Ga", 0.1681, 0.8371, 0.9981], ["Ga", 0.9981, 0.9978, 0.004], ["Ga", 0.1639, 0.3304, 0.999], ["Ga", 0.3462, 0.6687, 0.9958], ["Ga", 0.3378, 0.1682, 0.0017], ["Ga", 0.5016, 0.5024, 0.0006], ["Ga", 0.6698, 0.8382, 0.0015], ["Ga", 0.4975, 0.9987, 0.9989], ["Ga", 0.6674, 0.3334, 0.0011], ["Ga", 0.831, 0.6647, 0.0019], ["Ga", 0.8316, 0.1718, 0.0023], ["N", 0.1755, 0.6709, 0.0093], ["N", 0.3334, 0.0004, 0.0124], ["N", 0.1677, 0.1655, 0.0128], ["N", 0.3317, 0.4976, 0.0113], ["N", 0.5016, 0.8349, 0.012], ["N", 0.5026, 0.3367, 0.013], ["N", 0.6652, 0.6693, 0.0133], ["N", 0.8347, 0.0045, 0.0135], ["N", 0.6634, 0.1667, 0.0134], ["N", 0.8353, 0.4987, 0.0122], ["N", 0.0006, 0.8326, 0.0136], ["N", 0.0017, 0.3367, 0.0119], ["Ga", 0.1685, 0.6672, 0.0483], ["Ga", 0.333, 0.9992, 0.0501], ["Ga", 0.1674, 0.1676, 0.0507], ["Ga", 0.3328, 0.5004, 0.0495], ["Ga", 0.4989, 0.833, 0.0498], ["Ga", 0.5008, 0.3342, 0.0507], ["Ga", 0.6664, 0.6669, 0.0508], ["Ga", 0.8328, 0.0004, 0.0512], ["Ga", 0.6653, 0.1662, 0.0507], ["Ga", 0.8345, 0.4994, 0.05], ["Ga", 0.0009, 0.8327, 0.0509], ["Ga", 0.0009, 0.3351, 0.0498], ["N", 0.0, 0.5, 0.0627], ["N", 0.1667, 0.8333, 0.0627], ["N", 0.0, 0.0, 0.0627], ["N", 0.1667, 0.3333, 0.0627], ["N", 0.3333, 0.6667, 0.0627], ["N", 0.3333, 0.1667, 0.0627], ["N", 0.5, 0.5, 0.0627], ["N", 0.6667, 0.8333, 0.0627], ["N", 0.5, 0.0, 0.0627], ["N", 0.6667, 0.3333, 0.0627], ["N", 0.8333, 0.6667, 0.0627], ["N", 0.8333, 0.1667, 0.0627], ["Ga", 0.0, 0.5, 0.1007], ["Ga", 0.1667, 0.8333, 0.1007], ["Ga", 0.0, 0.0, 0.1007], ["Ga", 0.1667, 0.3333, 0.1007], ["Ga", 0.3333, 0.6667, 0.1007], ["Ga", 0.3333, 0.1667, 0.1007], ["Ga", 0.5, 0.5, 0.1007], ["Ga", 0.6667, 0.8333, 0.1007], ["Ga", 0.5, 0.0, 0.1007], ["Ga", 0.6667, 0.3333, 0.1007], ["Ga", 0.8333, 0.6667, 0.1007], ["Ga", 0.8333, 0.1667, 0.1007], ["N", 0.1667, 0.6667, 0.1131], ["N", 0.3333, 1.0, 0.1131], ["N", 0.1667, 0.1667, 0.1131], ["N", 0.3333, 0.5, 0.1131], ["N", 0.5, 0.8333, 0.1131], ["N", 0.5, 0.3333, 0.1131], ["N", 0.6667, 0.6667, 0.1131], ["N", 0.8333, 1.0, 0.1131], ["N", 0.6667, 0.1667, 0.1131], ["N", 0.8333, 0.5, 0.1131], ["N", 0.0, 0.8333, 0.1131], ["N", 1.0, 0.3333, 0.1131], ["Ga", 0.1667, 0.6667, 0.151], ["Ga", 0.3333, 1.0, 0.151], ["Ga", 0.1667, 0.1667, 0.151], ["Ga", 0.3333, 0.5, 0.151], ["Ga", 0.5, 0.8333, 0.151], ["Ga", 0.5, 0.3333, 0.151], ["Ga", 0.6667, 0.6667, 0.151], ["Ga", 0.8333, 1.0, 0.151], ["Ga", 0.6667, 0.1667, 0.151], ["Ga", 0.8333, 0.5, 0.151], ["Ga", 0.0, 0.8333, 0.151], ["Ga", 1.0, 0.3333, 0.151], ["N", 0.0, 0.5, 0.1634], ["N", 0.1667, 0.8333, 0.1634], ["N", 0.0, 0.0, 0.1634], ["N", 0.1667, 0.3333, 0.1634], ["N", 0.3333, 0.6667, 0.1634], ["N", 0.3333, 0.1667, 0.1634], ["N", 0.5, 0.5, 0.1634], ["N", 0.6667, 0.8333, 0.1634], ["N", 0.5, 0.0, 0.1634], ["N", 0.6667, 0.3333, 0.1634], ["N", 0.8333, 0.6667, 0.1634], ["N", 0.8333, 0.1667, 0.1634], ["Ga", 0.0, 0.5, 0.2014], ["Ga", 0.1667, 0.8333, 0.2014], ["Ga", 0.0, 0.0, 0.2014], ["Ga", 0.1667, 0.3333, 0.2014], ["Ga", 0.3333, 0.6667, 0.2014], ["Ga", 0.3333, 0.1667, 0.2014], ["Ga", 0.5, 0.5, 0.2014], ["Ga", 0.6667, 0.8333, 0.2014], ["Ga", 0.5, 0.0, 0.2014], ["Ga", 0.6667, 0.3333, 0.2014], ["Ga", 0.8333, 0.6667, 0.2014], ["Ga", 0.8333, 0.1667, 0.2014], ["N", 0.1667, 0.6667, 0.2138], ["N", 0.3333, 1.0, 0.2138], ["N", 0.1667, 0.1667, 0.2138], ["N", 0.3333, 0.5, 0.2138], ["N", 0.5, 0.8333, 0.2138], ["N", 0.5, 0.3333, 0.2138], ["N", 0.6667, 0.6667, 0.2138], ["N", 0.8333, 1.0, 0.2138], ["N", 0.6667, 0.1667, 0.2138], ["N", 0.8333, 0.5, 0.2138], ["N", 0.0, 0.8333, 0.2138], ["N", 1.0, 0.3333, 0.2138], ["H", 0.3333, 1.0, 0.2335], ["H", 0.1667, 0.1667, 0.2335], ["H", 0.3333, 0.5, 0.2335], ["H", 0.5, 0.8333, 0.2335], ["H", 0.6667, 0.6667, 0.2335], ["H", 0.6667, 0.1667, 0.2335], ["H", 0.8333, 0.5, 0.2335], ["H", 0.0, 0.8333, 0.2335], ["H", 1.0, 0.3333, 0.2335], ["O", 0.6815, 0.5025, 0.8336], ["Ba", 0.8118, 0.3746, 0.6126], ["Ba", 0.4804, 0.9283, 0.7699], ["Ba", 0.8217, 0.9457, 0.746], ["Al", 0.655, 0.9985, 0.5921], ["O", 0.4832, 0.9616, 0.5795], ["O", 0.9229, 0.9365, 0.8857], ["O", 0.4067, 0.6617, 0.9619], ["Ba", 0.9532, 0.3372, 0.6966], ["O", 0.0967, 0.568, 0.7223], ["O", 0.117, 0.4366, 0.6235], ["Al", 0.4298, 0.9144, 0.7013], ["Ba", 0.162, 0.0434, 0.7993], ["O", 0.1737, 0.6433, 0.8903], ["Ba", 0.1678, 0.2398, 0.7413], ["Al", 0.9267, 0.242, 0.7755], ["Al", 0.4965, 0.0004, 0.6386], ["O", 0.0539, 0.4179, 0.785], ["O", 0.4452, 0.1211, 0.6323], ["Ba", 0.2267, 0.739, 0.8364], ["O", 0.1077, 0.2535, 0.8897], ["O", 0.9498, 0.5767, 0.8549], ["O", 0.6355, 0.3047, 0.9645], ["O", 0.8388, 0.682, 0.9674], ["O", 0.2548, 0.8824, 0.7963], ["Al", 0.2426, 0.5189, 0.7866], ["O", 0.9835, 0.8333, 0.6258], ["O", 0.4975, 0.0095, 0.9641], ["O", 0.2933, 0.6694, 0.7664], ["O", 0.548, 0.88, 0.7184], ["O", 0.2461, 0.2186, 0.6473], ["Ba", 0.015, 0.1609, 0.6169], ["O", 0.9164, 0.217, 0.7411], ["Al", 0.1122, 0.6739, 0.6961], ["O", 0.7607, 0.6393, 0.8808], ["O", 0.869, 0.6917, 0.5793], ["O", 0.67, 0.4526, 0.6412], ["O", 0.1494, 0.085, 0.9238], ["Ba", 0.2234, 0.893, 0.908], ["Ba", 0.488, 0.2805, 0.6694], ["Al", 0.1687, 0.1507, 0.9544], ["O", 0.0403, 0.1061, 0.8428], ["Ba", 0.3954, 0.2588, 0.5992], ["Al", 0.8281, 0.6354, 0.8498], ["Al", 0.8311, 0.0175, 0.9533], ["O", 0.0508, 0.401, 0.8509], ["O", 0.8823, 0.0886, 0.9219], ["O", 0.5246, 0.3635, 0.9191], ["Ba", 0.3135, 0.5866, 0.6532], ["O", 0.1468, 0.2895, 0.964], ["O", 0.9446, 0.7854, 0.9222], ["Ba", 0.7906, 0.9839, 0.8192], ["Ba", 0.1955, 0.9396, 0.6537], ["O", 0.1675, 0.3425, 0.5785], ["O", 0.3495, 0.9803, 0.722], ["Al", 0.3234, 0.8216, 0.5936], ["O", 0.6542, 0.0208, 0.6258], ["O", 0.9047, 0.8074, 0.8362], ["O", 0.7657, 0.1775, 0.7924], ["Ba", 0.1696, 0.4851, 0.931], ["Al", 0.02, 0.2359, 0.8604], ["Ba", 0.5436, 0.5843, 0.8002], ["Al", 0.0304, 0.5039, 0.8751], ["Ba", 0.5013, 0.4663, 0.8808], ["O", 0.792, 0.1406, 0.9668], ["O", 0.9993, 0.5678, 0.6719], ["O", 0.0736, 0.8095, 0.702], ["O", 0.1785, 0.8394, 0.5815], ["O", 0.1069, 0.9765, 0.748], ["O", 0.6609, 0.8262, 0.7812], ["Ba", 0.8356, 0.6625, 0.6649], ["Al", 0.1518, 0.4828, 0.5914], ["O", 0.6446, 0.7123, 0.9192], ["O", 0.2047, 0.1068, 0.6975], ["O", 0.009, 0.4897, 0.5784], ["O", 0.1731, 0.9432, 0.8625], ["O", 0.3338, 0.5931, 0.8158], ["Ba", 0.8022, 0.3385, 0.8293], ["Al", 0.0213, 0.9471, 0.8567], ["O", 0.1458, 0.8717, 0.9641], ["O", 0.293, 0.7559, 0.6877], ["O", 0.6967, 0.8504, 0.9649], ["O", 0.4887, 0.496, 0.58], ["Al", 0.1561, 0.2076, 0.6766], ["O", 0.2121, 0.3695, 0.6931], ["Ba", 0.3533, 0.6057, 0.7249], ["O", 0.9306, 0.3843, 0.9004], ["Al", 0.9787, 0.8289, 0.9545], ["O", 0.2979, 0.6578, 0.5812], ["O", 0.3534, 0.8379, 0.6269], ["O", 0.8329, 0.1521, 0.8685], ["Al", 0.0252, 0.0916, 0.9045], ["O", 0.6808, 0.1703, 0.9192], ["Al", 0.6444, 0.1507, 0.9517], ["Ba", 0.7092, 0.936, 0.6735], ["Ba", 0.0832, 0.6862, 0.7629], ["O", 0.984, 0.9994, 0.9654], ["O", 0.9762, 0.1123, 0.783], ["Al", 0.8084, 0.7742, 0.9027], ["O", 0.6269, 0.3075, 0.5795], ["O", 0.3268, 0.436, 0.7704], ["O", 0.5143, 0.0138, 0.673], ["O", 0.6006, 0.6971, 0.6595], ["Al", 0.5006, 0.342, 0.9516], ["Al", 0.825, 0.1976, 0.9012], ["Al", 0.1836, 0.9691, 0.7187], ["O", 0.8042, 0.1491, 0.5806], ["Al", 0.0152, 0.8368, 0.5928], ["O", 0.6658, 0.8554, 0.5804], ["Al", 0.5705, 0.6823, 0.9505], ["Ba", 0.6611, 0.6622, 0.6103], ["O", 0.3412, 0.204, 0.9656], ["Ba", 0.8178, 0.4983, 0.9286], ["O", 0.975, 0.1286, 0.6706], ["O", 0.5347, 0.5094, 0.9644], ["O", 0.0015, 0.4992, 0.9615], ["O", 0.0421, 0.9975, 0.5796]]}, "definitions": "The barrier for holes is the channel's valence edge less the insulator's, and that for electrons is the insulator's conduction edge less the channel's. By our own rule, the glass's valence edge passes over one filled level for every 20 anions, which in oxides usually puts it 0.2 to 0.7 eV under the highest, and with nitrogen can put it further. Its conduction edge passes over up to as many empty levels that are spread over fewer than ten atoms.", "run_times": ["r²SCAN and HSE06 on the channel's crystal (4 atoms): 11 s on 16 vCPUs (Intel Xeon).", "melt, quench and vibrations of the glass with PET-MAD, 6 runs (108 atoms): 2,791 to 3,076 s each on 4 vCPUs (AMD EPYC).", "r²SCAN relaxation of the glass in the DFT code, 6 runs (108 atoms): 156 to 1,293 s each on 16 vCPUs (AMD EPYC, Intel Xeon).", "levels of the glass in the DFT code, once with HSE06 and twice with dielectric-dependent PBE0, 6 runs (108 atoms): 213 to 535 s each on 16 vCPUs (AMD EPYC, Intel Xeon).", "melt and quench of the insulator on the channel with PET-MAD, 10 runs (285 atoms): 631 to 1,203 s each on 16 vCPUs (AMD EPYC, Intel Xeon).", "r²SCAN relaxation of the stack in the DFT code, 10 runs (375 atoms): 346 to 986 s each on 16 vCPUs (AMD EPYC, Intel Xeon)."]}